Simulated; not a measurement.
{"formula": "C7H11N3O3", "space_group": "P-1", "property": "orbital make-up of the electronic states", "method": {"name": "r²SCAN+rVV10, with Löwdin's projections of the states", "program": "our DFT code", "known_error": "In our tests on 61 crystals, our DFT code and VASP agreed within 0.05 eV on a centre and 1 point on a share nine times in ten, but another choice of orbitals often changes a share by 10 to 60% of itself, and typically moves a centre by 0.1 eV, or by 0.3 for an early metal's d and 0.7 for a metal's p."}, "notes": ["Our DFT code projects the states on free atoms' orbitals, made orthogonal by Löwdin's method, and our own script averages over energy, so counts and shares are approximate.", "A shell's centre is the mean energy of the middle 80% of its filled states, over all its element's atoms, and its marks are the means around their 10% and 90% points. Its count includes its share of the bonds, so a formally empty shell has one too.", "Energies are from the valence-band top, and states are counted down to −12 eV. A shell may have gaps between its marks, so its centre is a mean and needn't be a level. Weight in a distant band can pull a mark far out, and the centre too.", "The shares of the highest filled and the lowest empty state are means over any states that are degenerate with them. Those within 0.3 eV can differ, since a flatter band nearby can outweigh that state.", "The rest of the states lies in shells that aren't named, such as most elements' outer s, or in no orbital, as between the atoms.", "The remaining notes are on the crystal's structure and ground state.", "In a crystal of molecules, the gap in r²SCAN+rVV10 was typically 35 to 45% narrower than by G₀W₀ in our tests."], "caution": "Some of these results are doubtful; see the notes after them.", "values": {"filled_shells": {"C 2p": {"electrons_per_atom": 2.5, "centre_eV": -6.05, "lower_mark_eV": -9.8, "upper_mark_eV": -1.8}, "H 1s": {"electrons_per_atom": 0.5, "centre_eV": -6.96, "lower_mark_eV": -9.9, "upper_mark_eV": -4.6}, "O 2p": {"electrons_per_atom": 5.0, "centre_eV": -4.36, "lower_mark_eV": -8.4, "upper_mark_eV": -1.9}, "N 2p": {"electrons_per_atom": 3.2, "centre_eV": -6.0, "lower_mark_eV": -10.1, "upper_mark_eV": -1.8}}, "shares_within_0.3_eV_of_the_valence_band_top_percent": {"C 2p": 51, "O 2p": 23, "N 2p": 22, "H 1s": 2, "the rest": 2}, "shares_within_0.3_eV_of_the_conduction_band_bottom_percent": {"C 2p": 60, "N 2p": 32, "O 2p": 3, "H 1s": 2, "the rest": 3}, "shares_of_the_highest_filled_state_percent": {"C 2p": 49, "N 2p": 28, "O 2p": 20, "H 1s": 1, "the rest": 2}, "shares_of_the_lowest_empty_state_percent": {"C 2p": 58, "N 2p": 33, "O 2p": 3, "H 1s": 2, "the rest": 3}}, "structure": {"cell": {"a": 6.432, "b": 7.66, "c": 9.589, "alpha": 105.45, "beta": 105.65, "gamma": 104.64}, "sites": [["C", "2i", 0.0636, 0.1972, 0.2388], ["C", "2i", 0.1009, 0.1829, 0.3801], ["C", "2i", 0.2224, 0.5399, 0.346], ["C", "2i", 0.2515, 0.3814, 0.6631], ["C", "2i", 0.264, 0.5322, 0.4919], ["C", "2i", 0.3491, 0.5876, 0.736], ["C", "2i", 0.4332, 0.6954, 0.9051], ["H", "2i", 0.012, 0.9285, 0.8667], ["H", "2i", 0.0549, 0.0467, 0.3976], ["H", "2i", 0.0678, 0.265, 0.8435], ["H", "2i", 0.0818, 0.3715, 0.1095], ["H", "2i", 0.1821, 0.8063, 0.1501], ["H", "2i", 0.2683, 0.676, 0.3277], ["H", "2i", 0.3522, 0.6087, 0.9625], ["H", "2i", 0.4159, 0.1271, 0.7262], ["H", "2i", 0.3803, 0.2661, 0.0412], ["H", "2i", 0.473, 0.9353, 0.6862], ["H", "2i", 0.3969, 0.8297, 0.9285], ["O", "2i", 0.0185, 0.7312, 0.086], ["O", "2i", 0.2125, 0.2479, 0.7177], ["O", "2i", 0.4583, 0.9227, 0.2745], ["N", "2i", 0.1221, 0.3742, 0.2227], ["N", "2i", 0.1996, 0.3508, 0.5079], ["N", "2i", 0.3548, 0.6739, 0.6314]], "relaxed_in": "r²SCAN+rVV10", "starting_structure": "a measured one from the Crystallography Open Database"}, "ground_state": {"method": "r²SCAN+rVV10", "program": "our DFT code", "energy_above_hull_meV_per_atom": 167, "magnetic_order": "none"}, "notes_on_the_results": {"notes": ["What a shell has below the lowest energy that is counted, as in the 2s bands of N, O and F, is left out, so its count can be short. That limit may run through a band here, so the marks and centres of N 2p may depend on it."]}, "run_times": {"this_property": ["Our DFT code, r²SCAN+rVV10 single point with density of states (48 atoms, 60 k-points, 560-point k-mesh for the density of states): 88 s on 16 vCPUs (AMD EPYC)."]}}